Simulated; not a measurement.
{"formula": "Nb4GaC2N", "space_group": "P-6m2", "property": "relaxed structure and formation energy", "method": {"name": "r²SCAN", "program": "dft", "known_error": "On alloys and other crystals with few anions or none in our tests, it missed measured formation enthalpies by 0.05 eV per atom and volumes by 1.5% on average. Its competing phases and elements may have used any of our builds. Put on one zero, their energies agreed within 0.13 meV per atom in nine of ten, but about one magnetic run in fifty ended in another state."}, "notes": ["A learned potential took the relaxation's first steps, and DFT finished it. No distortion of lower symmetry was looked for, except any that an order of spins or orbitals brings, so the crystal may be unstable against one.", "The hull is built from a list of measured and predicted phases of these elements, in the same method. Most of those were relaxed by a learned potential and then loosely by DFT, which in a few left the potential's cell as it was.", "In our tests the cohesive energies of 22 transition metals missed by 0.4 eV per atom on average, and a compound carries its elements' errors in proportion.", "The states at the Fermi level are averaged over about 0.1 eV.", "A label such as Nb1 counts that element's sites, in the structure's order.", "The formation energy is relative to bcc Nb, α-Ga, graphite and N₂ molecules.", "Our list of phases has no other structure of this formula, so none was compared."], "structure": {"cell": {"a": 3.145, "c": 12.058}, "sites": [["Nb", "2g", 0, 0, 0.3813], ["Nb", "2h", "1/3", "2/3", 0.1838], ["Ga", "1a", 0, 0, 0], ["C", "2i", "2/3", "1/3", 0.2792], ["N", "1d", "1/3", "2/3", 0.5]], "relaxed_in": "r²SCAN", "before_relaxation": {"source": "a calculated one from the Open Quantum Materials Database", "space_group": "P-6m2", "cell": {"a": 3.159, "c": 12.123}, "sites": [["Nb", "2g", 0, 0, 0.3809], ["Nb", "2h", "1/3", "2/3", 0.1833], ["Ga", "1a", 0, 0, 0], ["C", "2i", "2/3", "1/3", 0.2787], ["N", "1d", "1/3", "2/3", 0.5]]}}, "values": {"formation_energy_eV_per_atom": -0.766, "energy_above_hull_meV_per_atom": 50, "cohesive_energy_eV_per_atom": 6.84, "band_gap_eV": 0.0, "states_at_fermi_level_per_eV_per_atom": 0.43, "unenhanced_sommerfeld_coefficient_mJ_per_K2_per_mol_of_atoms": 1.02, "density_g_per_cm3": 7.71, "volume_Å3_per_atom": 12.91, "magnetic_order": "none", "dimensions_of_bonding": 3, "is_polar": false, "nearest_neighbours_Å": {"Nb–C": 2.15, "Nb–N": 2.31, "Nb–Ga": 2.86}, "neighbours": {"Nb1": "3 C at 2.19 Å, 3 N at 2.31 Å and 10 Nb (1 at 2.86, 3 at 2.99 and 6 at 3.14 Å) [NbC₃N₃ octahedron]", "Nb2": "3 C at 2.15 Å, 3 Ga at 2.86 Å and 9 Nb (3 at 2.99 and 6 at 3.14 Å)", "Ga": "6 Nb at 2.86 Å and 6 Ga at 3.14 Å [anticuboctahedron]", "C": "6 Nb (3 at 2.15 and 3 at 2.19 Å)", "N": "6 Nb at 2.31 Å"}, "lowest_mixture_of_other_formulas": [{"formula": "Nb3GaC2", "space_group": "P6_3/mmc", "share_of_atoms": 0.75, "formation_energy_eV_per_atom": -0.642, "structure_is_by_analogy": true}, {"formula": "NbN", "space_group": "P-62m", "share_of_atoms": 0.25, "formation_energy_eV_per_atom": -1.338, "structure_is_by_analogy": true}], "energy_above_that_mixture_meV_per_atom": 50}, "notes_on_the_results": {"notes": ["Through its 3 C and 3 N, Nb1 shares a face with 1 Nb, edges with 9 Nb, and corners with 9 Nb (Nb–N/C–Nb 134 to 178°). Through its 3 C, Nb2 shares edges with 3 Nb, and corners with 9 Nb (Nb–C–Nb 94 to 178°). That count leaves out Ga.", "No lower state came from starting with parallel spins."]}, "run_times": {"relaxation_and_ground_state": ["The learned potential PET-MAD, first guess at the structure, which DFT may not use (8 atoms): 8 s on 4 vCPUs (AMD EPYC).", "r²SCAN single point, 5 runs (8 atoms): from 6 s (363 k-points, light settings) to 15 s (1,024 k-points) on 4 vCPUs (AMD EPYC), summing to 45 s.", "r²SCAN relaxation (8 atoms, 432 k-points, 5 steps): 8 s on 4 vCPUs (AMD EPYC).", "r²SCAN single point with band energies (8 atoms, 588 k-points, bands at 204 k-points): 13 s on 4 vCPUs (AMD EPYC).", "Together these used 4.9 vCPU-minutes."]}}